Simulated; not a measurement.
{"formula": "Ti8MnGa2", "space_group": "Immm", "property": "relaxed structure and formation energy", "method": {"name": "r²SCAN", "program": "dft", "known_error": "On magnetic metals in our tests, it missed measured formation enthalpies by 0.08 eV per atom and volumes by 2% on average. Its competing phases and elements may have used any of our builds. Put on one zero, their energies agreed within 0.13 meV per atom in nine of ten, but about one magnetic run in fifty ended in another state."}, "notes": ["A learned potential took the relaxation's first steps, and DFT finished it. No distortion of lower symmetry was looked for, except any that an order of spins or orbitals brings, so the crystal may be unstable against one.", "The hull is built from a list of measured and predicted phases of these elements, in the same method. Most of those were relaxed by a learned potential and then loosely by DFT, which in a few left the potential's cell as it was.", "In our tests the cohesive energies of 22 transition metals missed by 0.4 eV per atom on average, and a compound carries its elements' errors in proportion.", "The states at the Fermi level are averaged over about 0.1 eV.", "A label such as Ti1 counts that element's sites, in the structure's order.", "The formation energy is relative to ω-Ti (lower in r²SCAN than its usual form), antiferromagnetic δ-Mn (lower in r²SCAN than its usual form) and α-Ga.", "Our list of phases has no other structure of this formula, so none was compared.", "r²SCAN can give a metal moments that are too large, or that the real one lacks, and can choose the wrong order."], "caution": "Some of these results are doubtful; see the notes after them.", "values": {"formation_energy_eV_per_atom": -0.236, "energy_above_hull_meV_per_atom": 38, "cohesive_energy_eV_per_atom": 4.45, "band_gap_eV": 0.0, "states_at_fermi_level_per_eV_per_atom": 0.59, "unenhanced_sommerfeld_coefficient_mJ_per_K2_per_mol_of_atoms": 1.39, "density_g_per_cm3": 5.38, "volume_Å3_per_atom": 16.21, "magnetic_order": "antiferromagnetic", "kind_of_order_is_decided_in_this_method": true, "net_moment_μB_per_formula_unit": 0.0, "dimensions_of_bonding": 3, "is_polar": false, "nearest_neighbours_Å": {"Ti–Mn": 2.34, "Ti–Ga": 2.78, "Ti–Ti": 2.79}, "neighbours": {"Ti1": "2 Mn at 2.77 Å, 8 Ti at 2.79 to 3.15 Å and 2 Ga at 2.82 Å", "Ti2": "8 Ti (2 at 2.79 and 6 at 2.85 Å), 4 Ga (2 at 2.88 and 2 at 3.01 Å) and 2 Mn at 3.24 Å", "Ti3": "1 Mn at 2.34 Å, 3 Ga (2 at 2.78 and 1 at 2.85 Å) and 8 Ti (6 at 2.81 to 2.85 and 2 at 3.20 to 3.42 Å)", "Mn": "12 Ti (4 at 2.34, 4 at 2.77 and 4 at 3.24 Å)", "Ga": "12 Ti at 2.78 to 3.01 Å [anticuboctahedron]"}, "lowest_mixture_of_other_formulas": [{"formula": "Ti3Ga", "space_group": "P6_3/mmc", "share_of_atoms": 0.727, "formation_energy_eV_per_atom": -0.346, "structure_is_from": "the Materials Project"}, {"formula": "TiMn", "space_group": "Pm-3m", "share_of_atoms": 0.182, "formation_energy_eV_per_atom": -0.124, "structure_is_by_analogy": true}, {"formula": "Ti", "share_of_atoms": 0.091}], "energy_above_that_mixture_meV_per_atom": 38}, "structure": {"cell": {"a": 4.562, "b": 6.015, "c": 13.001}, "sites": [["Ti", "4g", 0, 0.2621, 0], ["Ti", "4i", 0, 0, 0.1775], ["Ti", "8l", 0, 0.2339, 0.3685], ["Mn", "2b", 0, 0.5, 0.5], ["Ga", "4j", 0.5, 0, 0.3128]], "relaxed_in": "r²SCAN", "before_relaxation": {"source": "a calculated one from the Alexandria database", "space_group": "Immm", "cell": {"a": 4.566, "b": 5.981, "c": 12.99}, "sites": [["Ti", "4g", 0, 0.2589, 0], ["Ti", "4i", 0, 0, 0.1787], ["Ti", "8l", 0, 0.2334, 0.3681], ["Mn", "2b", 0, 0.5, 0.5], ["Ga", "4j", 0.5, 0, 0.3123]]}}, "notes_on_the_results": {"notes": ["In its magnetic order, a distortion shifts atoms by up to 0.03 Å, which is averaged out in the structure that is given."]}, "run_times": {"relaxation_and_ground_state": ["The learned potential PET-OMat, first guess at the structure, which DFT may not use (11 atoms): 8 s on 4 vCPUs (AMD EPYC).", "r²SCAN single point (11 atoms, 48 k-points, spin-polarised): 4.3 min on 4 vCPUs (AMD EPYC).", "r²SCAN single point, 2 runs (11 atoms, spin-polarised, light settings): 2.4 min (240 k-points) and 2.5 min (256 k-points) on 16 vCPUs (AMD EPYC).", "r²SCAN relaxation, 4 runs (spin-polarised): from 19 s (11 atoms, 240 k-points, 5 steps) to 36 s (22 atoms, 120 k-points, 6 steps) on 16 vCPUs (AMD EPYC), summing to 2.1 min.", "r²SCAN single point, 9 runs (11 atoms, 243 k-points, light settings): from 8 s to 59 s (spin-polarised) on 4 vCPUs (AMD EPYC), summing to 4.4 min.", "r²SCAN single point, 24 runs (spin-polarised): from 11 s (11 atoms, 240 k-points, light settings) to 85 s (22 atoms, 216 k-points, light settings) on 16 vCPUs (AMD EPYC), summing to 13 min.", "r²SCAN single point with band energies (22 atoms, 288 k-points, bands at 218 k-points, spin-polarised): 2.0 min on 16 vCPUs (AMD EPYC).", "Together these used 6.4 vCPU-hours."]}}